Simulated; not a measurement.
{"material": "amorphous Si₆₂H₃₈ at 1.868 g/cm³", "nominal_atomic_percent": {"H": 38.0, "Si": 62.0}, "how_its_cells_were_made": "Learned potentials (NEPs) cooled 6 melts of about 137 atoms (starting temperature 2000 to 2500 K) at 4.3 to 340 K/ps, at the stated density. Of several coolings of each, the amorphous one of lowest energy was annealed by the learned potential PET-MAD. The amorphous ones were 6 from NEP89. VASP, in r²SCAN+rVV10 without spin, then relaxed each glass's atoms at 0 K. Springs hindered gas molecules from forming while it was hot. The density is an input. So fast a quench leaves far more dangling bonds than a real film has, and the composition may really crystallise or unmix.", "cell": "Number 3 of 6. One cell's values scatter about the glass's.", "atoms_in_the_cell": {"H": 52, "Si": 85}, "structure": {"method": "A learned potential's quench, last relaxed in r²SCAN+rVV10 by our DFT code.", "cubic_cell_side_angstrom": 12.944, "positions_angstrom": {"H": [[0.33, 0.9, 3.11], [12.87, 9.07, 1.25], [1.57, 9.78, 9.78], [7.29, 2.75, 11.64], [3.37, 6.41, 12.73], [1.26, 10.88, 12.05], [9.54, 3.12, 1.59], [8.69, 12.44, 1.07], [3.17, 3.42, 6.69], [0.64, 11.22, 5.17], [3.34, 4.14, 0.71], [8.11, 6.82, 2.08], [11.16, 5.46, 3.96], [11.91, 2.94, 3.9], [3.96, 7.42, 10.32], [5.69, 11.39, 1.63], [8.3, 11.08, 4.6], [3.83, 9.94, 6.43], [2.4, 6.21, 2.01], [0.66, 6.19, 6.87], [1.5, 0.02, 6.59], [10.56, 5.3, 1.11], [11.85, 12.26, 2.88], [4.13, 3.12, 10.43], [1.49, 9.68, 1.6], [12.75, 3.77, 0.29], [6.19, 7.79, 8.31], [5.05, 9.01, 12.63], [4.99, 1.63, 12.18], [2.8, 8.76, 11.78], [0.4, 4.76, 3.91], [0.23, 8.2, 7.57], [3.02, 1.76, 12.22], [7.25, 0.93, 12.72], [12.49, 12.93, 7.84], [1.64, 5.19, 12.69], [2.17, 9.67, 7.48], [2.29, 8.12, 5.8], [2.43, 0.26, 0.45], [2.42, 3.1, 2.09], [3.55, 1.17, 6.58], [12.44, 7.45, 2.78], [0.01, 7.14, 12.31], [12.62, 7.02, 5.11], [1.12, 7.7, 10.26], [10.03, 1.69, 0.16], [12.11, 1.14, 5.51], [3.8, 7.47, 6.95], [2.3, 5.69, 10.2], [6.0, 7.76, 10.8], [6.48, 2.2, 6.57], [0.11, 1.19, 0.9]], "Si": [[11.17, 9.66, 4.56], [8.93, 8.03, 9.8], [11.04, 10.21, 6.83], [8.99, 11.23, 7.52], [7.49, 9.78, 2.1], [6.12, 4.67, 4.74], [2.85, 12.59, 1.73], [2.83, 10.3, 1.54], [10.96, 11.08, 2.69], [9.53, 2.51, 7.86], [11.54, 3.63, 7.25], [10.55, 4.11, 10.98], [7.1, 4.09, 11.0], [10.11, 8.27, 0.25], [1.78, 2.08, 11.49], [8.05, 9.45, 12.79], [11.69, 8.12, 7.76], [0.59, 3.59, 8.41], [5.62, 12.2, 5.73], [8.86, 6.24, 8.31], [5.67, 5.05, 6.96], [2.19, 8.18, 4.32], [8.21, 11.29, 11.34], [5.97, 0.71, 3.97], [12.51, 11.47, 8.14], [6.23, 12.42, 10.9], [6.03, 5.4, 1.19], [5.59, 10.42, 9.13], [8.98, 0.38, 8.64], [3.65, 6.06, 7.43], [11.56, 11.04, 10.22], [0.79, 4.1, 12.16], [11.16, 8.66, 10.01], [7.49, 10.8, 5.83], [1.77, 12.18, 5.35], [6.68, 0.91, 9.08], [8.42, 4.22, 4.49], [8.42, 2.91, 2.54], [12.8, 11.4, 12.15], [5.17, 12.77, 1.93], [12.83, 8.07, 4.07], [2.97, 6.21, 3.4], [2.73, 2.74, 3.51], [11.74, 9.92, 0.78], [8.99, 8.01, 2.29], [5.92, 8.61, 3.5], [12.9, 0.83, 12.4], [5.95, 2.83, 7.84], [1.74, 0.64, 3.51], [7.33, 7.7, 11.46], [6.27, 3.18, 1.72], [8.27, 0.87, 3.73], [10.76, 1.73, 11.8], [5.08, 2.83, 3.72], [10.03, 5.81, 12.76], [5.36, 6.32, 3.22], [2.07, 1.78, 9.17], [9.44, 8.05, 4.52], [3.65, 6.09, 9.73], [3.04, 12.42, 9.05], [7.71, 5.72, 12.58], [6.91, 6.99, 7.27], [4.23, 11.37, 10.84], [10.07, 5.86, 4.89], [12.79, 7.17, 10.82], [8.76, 4.17, 9.39], [3.75, 10.97, 5.35], [7.3, 8.5, 5.45], [9.12, 2.24, 5.52], [5.21, 12.44, 7.99], [9.92, 12.72, 10.68], [1.64, 5.05, 6.84], [5.93, 1.35, 0.35], [4.81, 4.39, 10.8], [10.82, 5.95, 7.09], [7.97, 10.13, 9.32], [3.81, 9.62, 3.52], [8.75, 11.83, 2.45], [3.75, 9.7, 12.43], [1.68, 10.58, 8.53], [11.43, 2.44, 5.22], [4.13, 5.14, 12.9], [3.7, 2.31, 7.54], [12.64, 4.85, 10.25], [1.75, 4.56, 4.53]]}}, "density": {"method": "It's an input.", "g_per_cm3": 1.87}, "pressure": {"method": "The static pressure at that density, in r²SCAN+rVV10 by our DFT code.", "known_error": "It was within 1.5 GPa of VASP's in 19 films. It depends on the quench, and isn't a prediction of a deposited film's stress.", "gpa": 1.2}, "thermal_conductivity": {"method": "Calculated by the harmonic theory of Allen and Feldman, in r²SCAN+rVV10 without spin, by our plane-wave PAW DFT code. That relaxed the cell's atoms again at its volume, to 0.003 eV/Å, and found its force constants by perturbation theory, at 500 eV and the k-point (¼, ¼, ¼). They were interpolated to 4×4×4 wavevectors, with the long-ranged forces of the Born charges. A mode's diffusivity sums its couplings to the others by the heat flux, and we gave that sum's delta function a Gaussian's standard deviation of 1.1 meV, which is four spacings of the lower half of the modes. The modes have Bose–Einstein statistics, and the structure is frozen at every temperature. Anharmonicity, the long free paths of sound waves, any electrons' heat and a film's interfaces are left out.", "known_error": "It failed its check, and can read far too low. For 17 films of silicon nitride, silicon and carbon at room temperature, it gave a median 0.7 of the measured value, and 0.4 to 1.0 for eight in ten. It told them apart no better than one constant does. Hydrogenated silicon came out at a third of the measured value, and a bulk diamond-like carbon at under a tenth. Three carbon films read 0.8 to 1.5 at room temperature, and 0.4 to 0.9 at 100 K.", "at_300_k_w_per_m_k": 0.503, "along_x_y_and_z_at_300_k_w_per_m_k": [0.472, 0.589, 0.449], "by_temperature_w_per_m_k": {"100 K": 0.309, "150 K": 0.393, "200 K": 0.446, "250 K": 0.48, "300 K": 0.503, "400 K": 0.531, "500 K": 0.545, "600 K": 0.554}}, "dielectric_response": {"method": "Perturbation theory in r²SCAN+rVV10 by our DFT code, on a shifted 2×2×2 mesh, with the ions' part from the harmonic modes at Γ. One soft mode can dominate that part in a cell.", "known_error": "These weren't checked against measurements, and defect levels in a quenched cell's gap can inflate them. In 16 cells the electronic constant was a median 7% above that of a method in VASP, and the static one 11%.", "electronic_dielectric_constant": 8.78, "static_dielectric_constant": 10.1, "mean_born_charges_e": {"H": -0.55, "Si": 0.33}}, "run_times": ["r²SCAN+rVV10 relaxation, perturbation theory with a field and Allen–Feldman sums in our DFT code (137 atoms): 2,117 s on 16 vCPUs (AMD EPYC)."]}